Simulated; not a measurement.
{"formula": "Ca2ZnOsO6", "space_group": "P2_1/c", "property": "electric field gradients and quadrupole couplings", "method": {"name": "r²SCAN", "program": "dft", "known_error": "These runs use the DFT code's usual PAW data, as the ground state did."}, "notes": ["The gradients are for atoms at rest. Vzz is the tensor's principal value of largest size. A coupling is the size of eQVzz/h, for the isotope's tabulated quadrupole moment Q (Stone, IAEA, INDC(NDS)-0833, 2021). A site's number counts its element's sites in the structure's order.", "Spin–orbit coupling is left out, which can move the gradients at and beside Os. In our tests it moved some heavy elements' by next to nothing, and Bi's in Bi₂Se₃ by over half.", "We haven't compared a gradient at Os with measurement, so the known error doesn't cover it.", "The gradients are those of the magnetic state, whose order, uneven filling of the orbitals or slight distortion can give a site a gradient or an asymmetry that the structure's symmetry forbids. Where it makes a site's atoms differ, the largest is given. An NQR line leaves out the hyperfine field of that order, which would split it.", "The gradient at Os depends on how its open d shell is filled, which spin–orbit coupling, left out here, can change. In our tests on four salts of Fe with nearly degenerate d orbitals, the splittings were mostly 1.6 to 3 times too large.", "The remaining notes are on the crystal's structure and ground state.", "Without a U, r²SCAN can turn an insulating oxide or halide with moments into a metal.", "The magnetic orders were compared without spin–orbit coupling, which is strong on Os, and can change which is lowest.", "r²SCAN can give a metal moments that are too large, or that the real one lacks, and can choose the wrong order."], "caution": "Some of these results are doubtful; see the notes after them.", "values": {"sites": {"Ca": {"Vzz_1e21_V_per_m2": -2.13, "asymmetry": 0.08, "isotope": "43Ca", "quadrupole_coupling_size_MHz": 2.1, "highest_NQR_line_MHz": 0.45}, "Zn": {"Vzz_1e21_V_per_m2": 1.74, "asymmetry": 0.54, "isotope": "67Zn", "quadrupole_coupling_size_MHz": 5.13, "highest_NQR_line_MHz": 1.46}, "Os": {"Vzz_1e21_V_per_m2": -13.4, "asymmetry": 0.54, "Vzz_axis": "at 58° to its shortest bond (to O)", "isotope": "189Os", "quadrupole_coupling_size_MHz": 278, "highest_NQR_line_MHz": 146}, "O1": {"Vzz_1e21_V_per_m2": 6.96, "asymmetry": 0.24, "isotope": "17O", "quadrupole_coupling_size_MHz": 4.31, "highest_NQR_line_MHz": 1.28}, "O2": {"Vzz_1e21_V_per_m2": 5.44, "asymmetry": 0.74, "isotope": "17O", "quadrupole_coupling_size_MHz": 3.37, "highest_NQR_line_MHz": 0.929}, "O3": {"Vzz_1e21_V_per_m2": 6.07, "asymmetry": 0.4, "isotope": "17O", "quadrupole_coupling_size_MHz": 3.76, "highest_NQR_line_MHz": 1.09}}}, "structure": {"cell": {"a": 5.389, "b": 5.583, "c": 9.325, "beta": 124.73}, "sites": [["Ca", "4e", 0.2315, 0.059, 0.747], ["Zn", "2a", 0, 0, 0], ["Os", "2d", 0.5, 0, 0.5], ["O", "4e", 0.16, 0.1933, 0.4514], ["O", "4e", 0.2652, 0.7158, 0.449], ["O", "4e", 0.3545, 0.0293, 0.2595]], "relaxed_in": "r²SCAN", "starting_structure": "a calculated one from the Alexandria database"}, "ground_state": {"method": "r²SCAN", "program": "dft", "energy_above_hull_meV_per_atom": 0, "magnetic_order": "ferromagnetic"}, "notes_on_the_results": {"notes": ["By Löwdin's projections in the DFT code, Os's d orbitals hold 5.61 electrons, and dxy + dx²−y² − (dxz + dyz)/2 − dz² is −0.20, with z along the axis of Vzz. These counts move charge from anions to cations, so they compare only between sites with like neighbours, and to about 0.03 electron. A positive imbalance makes Vzz more positive, but uneven p orbitals, which aren't counted, often outweigh it.", "At Ca, Zn, O1, O2 and O3, a coarser mesh of k-points may change the gradient by up to a quarter, or by 0.04 × 10²¹ V/m² where it is small."]}, "run_times": {"this_property": ["r²SCAN single point with electric field gradients (20 atoms, 768 k-points, spin-polarised): 70 s on 16 vCPUs (Intel Xeon).", "r²SCAN single point with electric field gradients on a coarser k-mesh as a check (20 atoms, 378 k-points, spin-polarised): 80 s on 16 vCPUs (Intel Xeon).", "r²SCAN single point (20 atoms, 576 k-points, spin-polarised): 2.1 min on 16 vCPUs (Intel Xeon).", "Together these used 74 vCPU-minutes."]}}